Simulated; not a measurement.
{"formula": "Ga2Te5", "space_group": "Cmc2_1", "property": "point defect", "of": {"defect": "interstitial H"}, "method": {"name": "r²SCAN+rVV10 supercell at one k-point, searched from several starting structures in PBEsol, corrected for its size, and set against HSE06's band edges", "program": "VASP 6.6.1, with our DFT code for the band edges and the permittivity, and pydefect 0.10.1 for the correction", "known_error": "Hydrogen's levels were 0.07 eV from measured ones on average in eight semiconductors; formation energies were 0.5 eV off for Schottky and Frenkel pairs, nearly all in halides, and a like calculation of neutral oxygen vacancies was 0.8 eV off."}, "notes": ["Charges from +1 to −1 were calculated, in a supercell of 56 atoms whose images lie 10.2 Å apart. There, at one mean-value k-point, away from Γ, VASP relaxed twelve defect structures with PBEsol, and then, with r²SCAN+rVV10, the best at each charge that the defect held. A relaxation stops, often at its first step in the second functional, once it is predicted to gain under 4 meV more in the first or 8 meV in the second, and that gain is counted. One that runs out of steps may have up to 50 meV left. The size correction (after Kumagai and Oba) uses a static permittivity of 13 to 92 by axis.", "H₂ is taken as no richer than at 1000 K and 1 bar, and all else is at 0 K.", "Only its likeliest places were calculated, so a lower one may have been missed. Only the nearest neighbours are listed, so longer bonds may be left out.", "The remaining notes are on the crystal's structure and ground state.", "Without spin–orbit coupling, a narrow gap in r²SCAN+rVV10 of a compound of Sb, Te, Hg or Tl can be too wide as well as too narrow."], "caution": "The crystal's structure or ground state is in some doubt; see the notes after the results.", "values": {"host_band_gap_eV": 1.24, "stable_charges": [1, -1], "transition_levels": [{"charges": "+1/-1", "above_valence_band_eV": 0.55, "below_conduction_band_eV": 0.69}], "formation_energy_with_fermi_level_at_valence_band_top_eV": {"+1": 0.93, "-1": 2.02}, "formation_energy_with_fermi_level_in_mid_gap_eV": 1.4, "growth_for_these_energies": {"favours_the_defect": "most", "chemical_potentials_from_elements_at_0_K_eV": {"H": -0.71}, "in_equilibrium_with": ["H₂ gas at 1000 K and 1 bar"]}}, "structure": {"cell": {"a": 4.163, "b": 16.073, "c": 13.551}, "sites": [["Ga", "4a", 0, 0.0042, 0], ["Ga", "4a", 0, 0.3868, 0.343], ["Te", "4a", 0, 0.014, 0.802], ["Te", "4a", 0, 0.1442, 0.5707], ["Te", "4a", 0, 0.239, 0.2692], ["Te", "4a", 0, 0.3083, 0.9193], ["Te", "4a", 0, 0.3969, 0.5416]], "relaxed_in": "r²SCAN+rVV10", "starting_structure": "a guess, made by putting other elements into another crystal's structure, and relaxing or resizing it with learned potentials"}, "ground_state": {"method": "r²SCAN+rVV10", "program": "our DFT code", "energy_above_hull_meV_per_atom": 8, "magnetic_order": "none"}, "notes_on_the_results": {"notes": ["Aligned by the mean electrostatic potential, HSE06's valence-band top lies 0.12 eV below r²SCAN+rVV10's, and its conduction-band bottom 0.18 eV above r²SCAN+rVV10's, whose gap is 0.94 eV with the supercell's settings. These values leave out spin–orbit coupling, which narrows the ground state's gap by 0.06 eV. Unless it is said below, a deep level stays put while those edges move, so its depth changes by that edge's shift.", "The level (+1/−1) takes more than one electron at once (negative U), and there the charge 0 lies 0.54 eV higher by a hydrogen-like estimate.", "At a charge of +1, it has 1 Te at 1.70 Å. At a charge of −1, it has 1 Ga at 1.58 Å, and one Ga atom has moved 1.2 Å towards it.", "The remaining notes are on the crystal's structure and ground state.", "The crystal lies 8 meV per atom above another structure of this formula, one from the Materials Project in space group I4/m."]}, "run_times": {"this_property": ["Our DFT code, r²SCAN single point, 2 runs (14 atoms): 18 s (24 k-points) and 36 s (96 k-points) on 4 vCPUs (AMD EPYC).", "Our DFT code, r²SCAN single point with band energies, 2 runs (14 atoms, 24 k-points): 16 s (bands at 34 k-points) and 19 s (bands at 52 k-points) on 16 vCPUs (AMD EPYC).", "Our DFT code, HSE06 single point with band energies (14 atoms, 40 k-points, bands at 5 k-points): 3.9 min on 32 vCPUs (AMD EPYC).", "Our DFT code, r²SCAN single point with band energies (14 atoms, 81 k-points, bands at 4 k-points): 33 s on 4 vCPUs (AMD EPYC).", "Our DFT code, r²SCAN DFPT Γ-point phonons, permittivity and Born charges with their ground state (14 atoms, 81 k-points, 144-point k-mesh for the density and further k-points of its own for the field's response): 4.2 min on 16 vCPUs (AMD EPYC).", "pydefect, finite-size charge corrections, 12 runs: 2 to 3 s each on 4 vCPUs, summing to 29 s.", "Its runs, timed or not, include those on the perfect crystal, and any on an element, but not those behind its hull of competing phases."]}}